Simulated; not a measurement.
{"formula": "Ba2Sr2Zn3Si5", "space_group": "P-6m2", "property": "relaxed structure and formation energy", "method": {"name": "r²SCAN", "program": "dft", "known_error": "On alloys and other crystals with few anions or none in our tests, it missed measured formation enthalpies by 0.05 eV per atom and volumes by 1.5% on average. Its competing phases and elements may have used any of our builds. Put on one zero, their energies agreed within 0.13 meV per atom in nine of ten, but about one magnetic run in fifty ended in another state."}, "notes": ["A learned potential took the relaxation's first steps, and DFT finished it. No distortion of lower symmetry was looked for, except any that an order of spins or orbitals brings, so the crystal may be unstable against one.", "The hull is built from a list of measured and predicted phases of these elements, in the same method. Most of those were relaxed by a learned potential and then loosely by DFT, which in a few left the potential's cell as it was.", "The states at the Fermi level are averaged over about 0.1 eV.", "A label such as Zn1 counts that element's sites, in the structure's order.", "Our list of phases has no other structure of this formula, so none was compared."], "structure": {"cell": {"a": 4.262, "c": 19.075}, "sites": [["Ba", "2g", 0, 0, 0.3691], ["Sr", "2g", 0, 0, 0.1194], ["Zn", "1c", "1/3", "2/3", 0], ["Zn", "2i", "2/3", "1/3", 0.2385], ["Si", "1d", "1/3", "2/3", 0.5], ["Si", "1e", "2/3", "1/3", 0], ["Si", "1f", "2/3", "1/3", 0.5], ["Si", "2h", "1/3", "2/3", 0.237]], "relaxed_in": "r²SCAN", "before_relaxation": {"source": "a calculated one, made by putting other elements into a structure from the Materials Project or the Crystallography Open Database and relaxing it with the learned potential PET-OMat", "space_group": "P-6m2", "cell": {"a": 4.294, "c": 19.023}, "sites": [["Ba", "2g", 0, 0, 0.3692], ["Sr", "2g", 0, 0, 0.12], ["Zn", "1c", "1/3", "2/3", 0], ["Zn", "2i", "2/3", "1/3", 0.2388], ["Si", "1d", "1/3", "2/3", 0.5], ["Si", "1e", "2/3", "1/3", 0], ["Si", "1f", "2/3", "1/3", 0.5], ["Si", "2h", "1/3", "2/3", 0.239]]}}, "values": {"formation_energy_eV_per_atom": -0.477, "energy_above_hull_meV_per_atom": 34, "cohesive_energy_eV_per_atom": 3.43, "band_gap_eV": 0.0, "states_at_fermi_level_per_eV_per_atom": 0.29, "unenhanced_sommerfeld_coefficient_mJ_per_K2_per_mol_of_atoms": 0.68, "density_g_per_cm3": 4.35, "volume_Å3_per_atom": 25.0, "magnetic_order": "none", "dimensions_of_bonding": 3, "is_polar": false, "nearest_neighbours_Å": {"Si–Si": 2.46, "Zn–Si": 2.46, "Sr–Si": 3.33, "Ba–Zn": 3.5}, "neighbours": {"Ba": "3 Zn at 3.50 Å, 9 Si (6 at 3.51 and 3 at 3.52 Å) and 6 Ba at 4.26 Å", "Sr": "6 Si (3 at 3.33 and 3 at 3.35 Å) and 6 Zn at 3.35 Å", "Zn1": "3 Si at 2.46 Å and 6 Sr at 3.35 Å", "Zn2": "3 Si at 2.46 Å, 3 Sr at 3.35 Å and 3 Ba at 3.50 Å", "Si1 and Si3": "3 Si at 2.46 Å and 6 Ba at 3.51 Å", "Si2": "3 Zn at 2.46 Å and 6 Sr at 3.35 Å", "Si4": "3 Zn at 2.46 Å, 3 Sr at 3.33 Å and 3 Ba at 3.52 Å"}, "lowest_mixture_of_other_formulas": [{"formula": "Ba2ZnSi3", "space_group": "Fmmm", "share_of_atoms": 0.5, "formation_energy_eV_per_atom": -0.501, "structure_is_from": "Alexandria"}, {"formula": "SrZnSi", "space_group": "P6_3/mmc", "share_of_atoms": 0.5, "formation_energy_eV_per_atom": -0.519, "structure_is_from": "the Materials Project"}], "energy_above_that_mixture_meV_per_atom": 34}, "notes_on_the_results": {"notes": ["The formation energy is relative to bcc Ba, fcc Sr (ferromagnetic in r²SCAN, unlike the real metal; the moments lower that metal by about 8 meV per Sr atom), hcp Zn and diamond Si.", "No lower state came from starting with parallel or opposed spins.", "Its electrons could fill whole bands, but these overlap the next by at least 1.27 eV."]}, "run_times": {"relaxation_and_ground_state": ["The learned potential PET-MAD, first guess at the structure, which DFT may not use (12 atoms): 19 s on 4 vCPUs (AMD EPYC).", "r²SCAN single point, 6 runs (12 atoms): from 13 s (128 k-points, light settings) to 26 s (432 k-points) on 4 vCPUs (AMD EPYC), summing to 2.1 min.", "r²SCAN single point, 3 runs (24 atoms, 64 k-points, spin-polarised, light settings): 11 to 20 s each on 16 vCPUs (AMD EPYC), summing to 49 s.", "r²SCAN relaxation (12 atoms, 162 k-points, 5 steps): 13 s on 16 vCPUs (AMD EPYC).", "r²SCAN single point with band energies (12 atoms, 162 k-points, bands at 96 k-points): 11 s on 16 vCPUs (AMD EPYC).", "Together these used 29 vCPU-minutes."]}}